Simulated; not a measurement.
{"formula": "K2ZnSn2Se6", "space_group": "P4/ncc", "property": "effective masses", "method": {"name": "r²SCAN+rVV10 without spin–orbit coupling or phonons, as the bare bands' conductivity masses, averaged over each edge's carriers at 300 K", "program": "The DFT code and BoltzTraP2 26.3.1", "known_error": "In our tests against HSE06 with spin–orbit coupling, r²SCAN's mean masses were 8% off for the electrons of 12 semiconductors and 13% off for the holes of nine, which were mostly too light."}, "notes": ["A carrier's mass is the harmonic mean over directions.", "The distance to the next band is the least at one k-point, among the states within 0.1 eV of the edge.", "Spin–orbit coupling on its heavy atoms can change the masses markedly.", "Coordinates of k are in the reciprocal axes of the conventional cell.", "The remaining notes are on the crystal's structure and ground state.", "The gap in r²SCAN+rVV10 is typically 20 to 30% too narrow, by our tests."], "caution": "Some of these results are doubtful; see the notes after them.", "values": {"electron_mass_mₑ": 0.64, "electron_density_of_states_mass_mₑ": 0.63, "effective_density_of_conduction_states_at_300_K_per_cm3": 1.3e+19, "conduction_bottom_at": "Γ", "distance_to_the_next_conduction_band_eV": 0.0, "hole_mass_mₑ": 1.2, "hole_masses_by_direction_mₑ": {"in the ab plane": 1.0, "along c": 1.7}, "hole_density_of_states_mass_mₑ": 3.5, "effective_density_of_valence_states_at_300_K_per_cm3": 1.6e+20, "valence_top_at": "near k = (0.23, 0.23, 0)", "distance_to_the_next_valence_band_eV": 0.0}, "structure": {"origin_choice": 2, "cell": {"a": 8.144, "c": 19.582}, "sites": [["K", "4c", 0.25, 0.25, 0.0242], ["K", "4c", 0.25, 0.25, 0.324], ["Zn", "4b", 0.75, 0.25, 0], ["Sn", "8e", 0.75, 0.25, 0.1613], ["Se", "8f", 0.0838, 0.9162, 0.25], ["Se", "16g", 0.0701, 0.5924, 0.0806]], "relaxed_in": "r²SCAN+rVV10", "starting_structure": "a measured one from the Crystallography Open Database"}, "ground_state": {"method": "r²SCAN+rVV10", "program": "dft", "energy_above_hull_meV_per_atom": 0, "magnetic_order": "none"}, "notes_on_the_results": {"notes": ["With spin–orbit coupling the valence top is at Γ, so the holes' masses may differ from these."]}, "run_times": {"this_property": ["r²SCAN+rVV10 single point with band energies, 7 runs (44 atoms, 8 k-points): from 12 s (bands at 1 k-point) to 15 min (bands at 320 k-points) on 16 vCPUs, summing to 31 min.", "BoltzTraP2, band interpolation and Boltzmann transport (44 atoms, 16 bands, 308 irreducible k-points): 13 s on 4 vCPUs (AMD EPYC).", "Together these used 8.2 vCPU-hours."]}}